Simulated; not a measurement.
{"formula": "TiAs2O7", "space_group": "C2/c", "property": "Seebeck coefficient against doping and temperature", "of": {"carriers": "holes"}, "method": {"name": "Boltzmann equation at a constant relaxation time, on r²SCAN's bands with spin–orbit coupling", "program": "The DFT code and BoltzTraP2 26.3.1", "known_error": "In our only tests with gaps over 1 eV in r²SCAN, on three oxides and TiCoSb, whose gaps reach 2.2 eV, it fell short of all 14 measured coefficients, typically by a third. Our checks add no k-points between the lines that a note describes, so a value can occasionally be off by several times what they show, above all where many bands cross near an edge, as in a supercell."}, "notes": ["Each mass is that of one parabolic band with as many holes and the same conductivity or Seebeck coefficient.", "The values without an axis are for grains of all orientations side by side. In so low a symmetry the axes are the conductivity's principal ones, which are found anew at each doping and temperature.", "While one sign of carrier conducts, the coefficient depends on how the relaxation time changes with energy, and not on its length. The second set of values has scattering in proportion to the density of states, which in doped crystals missed measurements by more, nearly always falling short, and sometimes had the wrong sign.", "Doping only moves the Fermi level in the static crystal's bands, which is crude at 10²¹ per cm³. Phonon drag and polarons are left out, and whether the crystal can be so doped or so heated isn't calculated.", "The remaining notes are on the crystal's structure and ground state.", "In a wide-gap oxide of Ti, V, Nb, Ta, Mo or W, the gap in r²SCAN is typically 0 to 15% below the measured edge of absorption, by our tests."], "caution": "Some of these results are doubtful; see the notes after them.", "values": {"net_doping_per_cm3": [1e+18, 1e+19, 1e+20, 1e+21], "seebeck_coefficient_microvolt_per_K": {"300 K": [685, 486, 290, 116], "600 K": [764, 566, 368, 176], "900 K": [809, 610, 412, 217]}, "seebeck_coefficient_with_scattering_by_density_of_states_microvolt_per_K": {"300 K": [637, 439, 242, 65], "600 K": [717, 519, 321, 131], "900 K": [766, 567, 369, 175]}, "seebeck_coefficient_by_axis_microvolt_per_K": {"best conducting": {"300 K": [686, 488, 291, 112], "600 K": [758, 560, 362, 167], "900 K": [797, 598, 400, 203]}, "second": {"300 K": [680, 482, 286, 117], "600 K": [767, 568, 371, 181], "900 K": [812, 614, 416, 220]}, "third": {"300 K": [703, 504, 309, 134], "600 K": [793, 595, 397, 207], "900 K": [858, 659, 462, 270]}}, "conductivity_over_relaxation_time_1e18_per_ohm_m_s": {"300 K": [0.0073, 0.073, 0.71, 5.8], "600 K": [0.0049, 0.049, 0.48, 4.3], "900 K": [0.0035, 0.035, 0.35, 3.2]}, "conductivity_over_relaxation_time_by_axis_1e18_per_ohm_m_s": {"best conducting": {"300 K": [0.012, 0.12, 1.2, 9.9], "600 K": [0.0081, 0.08, 0.79, 6.9], "900 K": [0.0056, 0.056, 0.55, 4.9]}, "second": {"300 K": [0.0081, 0.081, 0.79, 6.3], "600 K": [0.0054, 0.054, 0.54, 4.7], "900 K": [0.004, 0.04, 0.39, 3.6]}, "third": {"300 K": [0.0015, 0.015, 0.15, 1.4], "600 K": [0.0012, 0.012, 0.12, 1.1], "900 K": [0.0011, 0.011, 0.11, 1.0]}}, "fermi_level_below_the_valence_band_top_eV": {"300 K": [-0.15, -0.09, -0.03, 0.05], "600 K": [-0.36, -0.24, -0.12, 0.02], "900 K": [-0.59, -0.41, -0.23, -0.04]}, "conductivity_mass_in_electron_masses": {"300 K": [3.9, 3.9, 4.0, 4.8], "600 K": [5.7, 5.7, 5.8, 6.6], "900 K": [8.0, 8.0, 8.0, 8.8]}, "seebeck_mass_in_electron_masses": {"300 K": [4.4, 4.4, 4.4, 4.3], "600 K": [4.1, 4.1, 4.1, 3.9], "900 K": [3.8, 3.8, 3.8, 3.7]}, "highest_power_factor_over_relaxation_time_1e10_W_per_m_K2_s": {"300 K": 8.6, "600 K": 13, "900 K": 15}, "doping_at_that_power_factor_per_cm3": {"300 K": 5e+20, "600 K": 9e+20, "900 K": 1e+21}, "seebeck_coefficient_at_that_power_factor_microvolt_per_K": {"300 K": 163, "600 K": 185, "900 K": 217}, "gap_of_these_bands_eV": 3.28}, "structure": {"cell": {"a": 6.903, "b": 7.973, "c": 9.459, "beta": 103.96}, "sites": [["Ti", "4a", 0, 0, 0], ["As", "8f", 0.1945, 0.3664, 0.1988], ["O", "4e", 0, 0.4716, 0.25], ["O", "8f", 0.1059, 0.1817, 0.13], ["O", "8f", 0.1296, 0.1607, 0.6466], ["O", "8f", 0.2408, 0.0086, 0.9228]], "relaxed_in": "r²SCAN", "starting_structure": "a measured one from the Crystallography Open Database"}, "ground_state": {"method": "r²SCAN", "program": "dft", "energy_above_hull_meV_per_atom": 0, "magnetic_order": "none"}, "notes_on_the_results": {"notes": ["The bands have a gap of 3.28 eV, against a gap of 3.28 eV without spin–orbit coupling.", "Within 0.3 eV of their top, the valence bands have maxima at Γ (one valley) and at a point near k = (0.51, 0.01, −0.1) (2 valleys, 0.29 eV lower). Here k is in the reciprocal axes of the conventional cell. Valleys with a barrier of under 15 meV between them count as one. Where two bands cross, the interpolation can make the crossing look like a valley.", "The sums count the calculated bands' states within 1.2 eV of the band edges, with BoltzTraP2's limit on the Fermi function's argument (fd._FD_XMAX) set to 60. For the second set, our script finds the mean squared velocity at each energy in bins of 0.005 meV, on up to eight randomly shifted k-meshes.", "BoltzTraP2 interpolated the bands from 548 k-points that symmetry leaves distinct, and misses further points near the edges by about 1 meV. The crystal's lattice planes lie up to 9.2 Å apart, so each k-point near a band edge was put on a line of 12 across the zone, at right angles to those planes. As a check, the sums were repeated with lines of half as many, and with a Fourier series that is smoother from one line to the next, each time with other random shifts. That changes the given tables of Seebeck coefficients and conductivities by 5% or less, with a coefficient's size taken as at least 86 μV/K and at most 500.", "The highest power factor is sought among the dopings of 10¹⁷ to 10²¹ per cm³ that give the coefficient the carriers' own sign, and leave the Fermi level within 0.5 eV of the gap. At 900 K it is still rising at one of those limits."]}, "run_times": {"this_property": ["r²SCAN+SOC single point with band energies, 4 runs (20 atoms, 45 k-points): from 28 s (bands at 44 k-points) to 4.8 min (bands at 198 k-points) on 16 vCPUs, summing to 9.3 min.", "BoltzTraP2, band interpolation and Boltzmann transport, 3 runs (20 atoms, 20 bands): from 28 s (278 irreducible k-points) to 37 s (548 irreducible k-points) on 4 vCPUs (AMD EPYC), summing to 97 s.", "BoltzTraP2, band interpolation and search for valleys (20 atoms, 20 bands, 158 irreducible k-points): 3 s on 4 vCPUs (AMD EPYC).", "Together these used 2.6 vCPU-hours."]}}